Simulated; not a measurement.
{"formula": "C6H10NO5P", "space_group": "P-1", "property": "orbital make-up of the electronic states", "method": {"name": "r²SCAN+rVV10, with Löwdin's projections of the states", "program": "our DFT code", "known_error": "In our tests on 61 crystals, our DFT code and VASP agreed within 0.05 eV on a centre and 1 point on a share nine times in ten, but another choice of orbitals often changes a share by 10 to 60% of itself, and typically moves a centre by 0.1 eV, or by 0.3 for an early metal's d and 0.7 for a metal's p."}, "notes": ["Our DFT code projects the states on free atoms' orbitals, made orthogonal by Löwdin's method, and our own script averages over energy, so counts and shares are approximate.", "A shell's centre is the mean energy of the middle 80% of its filled states, over all its element's atoms, and its marks are the means around their 10% and 90% points. Its count includes its share of the bonds, so a formally empty shell has one too.", "Energies are from the valence-band top, and states are counted down to −12 eV. A shell may have gaps between its marks, so its centre is a mean and needn't be a level. Weight in a distant band can pull a mark far out, and the centre too.", "The shares of the highest filled and the lowest empty state are means over any states that are degenerate with them. Those within 0.3 eV can differ, since a flatter band nearby can outweigh that state.", "The rest of the states lies in shells that aren't named, such as most elements' outer s, or in no orbital, as between the atoms.", "The remaining notes are on the crystal's structure and ground state.", "In a crystal of molecules, the gap in r²SCAN+rVV10 was typically 35 to 45% narrower than by G₀W₀ in our tests."], "caution": "Some of these results are doubtful; see the notes after them.", "structure": {"cell": {"a": 7.686, "b": 7.723, "c": 8.227, "alpha": 63.67, "beta": 68.36, "gamma": 69.42}, "sites": [["C", "2i", 0.0161, 0.3288, 0.2779], ["C", "2i", 0.13, 0.0921, 0.7411], ["C", "2i", 0.1471, 0.1319, 0.54], ["C", "2i", 0.157, 0.2271, 0.1703], ["C", "2i", 0.29, 0.0226, 0.4372], ["C", "2i", 0.2965, 0.0723, 0.2514], ["H", "2i", 0.0995, 0.5507, 0.7704], ["H", "2i", 0.081, 0.9537, 0.8297], ["H", "2i", 0.0947, 0.636, 0.4709], ["H", "2i", 0.1242, 0.7532, 0.1566], ["H", "2i", 0.1581, 0.2657, 0.0265], ["H", "2i", 0.2741, 0.0647, 0.7558], ["H", "2i", 0.3938, 0.9, 0.5051], ["H", "2i", 0.378, 0.3928, 0.6128], ["H", "2i", 0.4092, 0.9891, 0.1703], ["H", "2i", 0.3905, 0.6499, 0.9179], ["P", "2i", 0.4647, 0.556, 0.242], ["O", "2i", 0.0128, 0.2509, 0.7986], ["O", "2i", 0.3223, 0.4831, 0.4291], ["O", "2i", 0.3712, 0.6989, 0.0835], ["O", "2i", 0.4086, 0.3342, 0.74], ["O", "2i", 0.3886, 0.6272, 0.8057], ["N", "2i", 0.0163, 0.28, 0.4563]], "relaxed_in": "r²SCAN+rVV10", "starting_structure": "a measured one from the Crystallography Open Database"}, "values": {"filled_shells": {"C 2p": {"electrons_per_atom": 2.8, "centre_eV": -4.64, "lower_mark_eV": -9.5, "upper_mark_eV": -0.9}, "H 1s": {"electrons_per_atom": 0.6, "centre_eV": -5.91, "lower_mark_eV": -10.4, "upper_mark_eV": -2.3}, "P 3p": {"electrons_per_atom": 1.1, "centre_eV": -4.98, "lower_mark_eV": -7.8, "upper_mark_eV": -2.2}, "O 2p": {"electrons_per_atom": 5.0, "centre_eV": -2.69, "lower_mark_eV": -7.3, "upper_mark_eV": -0.3}, "N 2p": {"electrons_per_atom": 3.5, "centre_eV": -6.19, "lower_mark_eV": -10.5, "upper_mark_eV": -1.8}}, "shares_within_0.3_eV_of_the_valence_band_top_percent": {"O 2p": 80, "C 2p": 15, "H 1s": 3, "N 2p": 1, "the rest": 2}, "shares_within_0.3_eV_of_the_conduction_band_bottom_percent": {"C 2p": 72, "N 2p": 21, "H 1s": 1, "O 2p": 1, "the rest": 4}, "shares_of_the_highest_filled_state_percent": {"O 2p": 75, "C 2p": 19, "H 1s": 4, "N 2p": 1, "the rest": 2}, "shares_of_the_lowest_empty_state_percent": {"C 2p": 72, "N 2p": 21, "H 1s": 1, "O 2p": 1, "the rest": 5}}, "ground_state": {"method": "r²SCAN+rVV10", "program": "our DFT code", "energy_above_hull_meV_per_atom": 145, "magnetic_order": "none"}, "notes_on_the_results": {"notes": ["What a shell has below the lowest energy that is counted, as in the 2s bands of N, O and F, is left out, so its count can be short. That limit may run through a band here, so the marks and centres of H 1s and N 2p may depend on it.", "The remaining notes are on the crystal's structure and ground state.", "Its volume ends 7% smaller than in the measured structure from which it began. The calculation leaves out thermal and zero-point expansion."]}, "run_times": {"this_property": ["Our DFT code, r²SCAN+rVV10 single point with density of states (46 atoms, 4×4×4 k-mesh, 576-point k-mesh for the density of states): 1.7 min on 16 vCPUs (AMD EPYC)."]}}